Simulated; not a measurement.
{"formula": "Ba2AlTaO6", "space_group": "R-3m", "property": "Bader charges", "method": {"name": "r²SCAN, with Bader's analysis of the density", "program": "our DFT code", "known_error": "In our tests on over 100 crystals, our DFT code's and VASP's mean charges of an element differed by 0.01 e in the median, and by about 0.3 e at most, in perchlorates, where our DFT code's match a calculation with all the electrons."}, "notes": ["Sites are numbered by element in the order of the structure's list, and are given only where an element's atoms differ by 0.05 e or more.", "A Bader charge is not an oxidation state: in a salt it's usually smaller, and in an alloy it also counts how the atoms share the space.", "Our own script averages the atoms' charges, and gives any maximum of the density on a bond between two like atoms of a non-metal or metalloid to those atoms.", "The values leave out spin–orbit coupling.", "The remaining notes are on the crystal's structure and ground state.", "In a wide-gap oxide of Ti, V, Nb, Ta, Mo or W, the gap in r²SCAN is typically 0 to 15% below the measured edge of absorption, by our tests."], "caution": "The crystal's structure or ground state is in some doubt; see the notes after the results.", "values": {"mean_charges_e": {"Ba": 1.6, "Al": 2.58, "Ta": 2.92, "O": -1.45}, "charges_of_unlike_sites_e": {"O1": -1.48, "O2": -1.42}, "mean_basin_volumes_Å3": {"Ba": 21.7, "Al": 3.3, "Ta": 8.9, "O": 13.2}}, "structure": {"cell": {"a": 5.757, "c": 28.121}, "sites": [["Ba", "6c", 0, 0, 0.1324], ["Ba", "6c", 0, 0, 0.2824], ["Al", "3a", 0, 0, 0], ["Al", "3b", 0, 0, 0.5], ["Ta", "6c", 0, 0, 0.4065], ["O", "18h", 0.1484, 0.8516, 0.4567], ["O", "18h", 0.1632, 0.8368, 0.0388]], "relaxed_in": "r²SCAN", "starting_structure": "a calculated one from the Alexandria database"}, "ground_state": {"method": "r²SCAN", "program": "our DFT code", "energy_above_hull_meV_per_atom": 28, "magnetic_order": "none"}, "notes_on_the_results": {"notes": ["The remaining notes are on the crystal's structure and ground state.", "Another structure of this formula, one from Alexandria in space group Fm-3m, lies 28 meV per atom below the crystal."]}, "run_times": {"this_property": ["Our DFT code, r²SCAN single point with Bader charges (20 atoms, 196 k-points): 27 s on 4 vCPUs (AMD EPYC)."]}}